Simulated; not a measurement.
{"material": "amorphous Sn₆₉Zn₃₁ oxide", "family": "amorphous oxide semiconductors", "design": {"base": "Sn", "second": "Zn", "second_percent": 31, "third": null, "third_percent": 0, "fourth": null, "fourth_percent": 0}, "nominal_atomic_percent": {"O": 62.83, "Sn": 25.65, "Zn": 11.52}, "method": "One cell of this glass, which learned potentials quenched from the melt and DFT then relaxed. One cell's values scatter about the glass's. Springs kept the hot anions from pairing. So fast a quench leaves more disorder than a real glass has, and the composition may really crystallise or unmix. VASP then calculated the cells in r²SCAN+rVV10 at one k-point, without spin. A cell counts as relaxed if no force is over 0.15 eV/Å. A learned potential proposes how the ions follow a strain or a field, and directions in which it slides are pinned. That can leave one cell's modulus a fifth too high. The moduli are Voigt's averages, an upper bound. Neighbours are counted within 1.32 times the cation's usual distance to its three nearest anions, and their means are over the cations. The mean bond length averages each kind of bond's median. The formation energy is from the elements' crystals and molecules, whose runs had their own cutoff and k-meshes, with no correction. The electrons' responses are plain r²SCAN's. The spectrum is of independent electrons on a finer mesh, with the empty bands raised by HSE06's shift. Tauc's line is fitted where α is 30,000 to 200,000 per cm, and no gap is given where it ends well below the cells' lowest transitions. The index is at 633 nm, from ε∞ in a finite field, with that spectrum's dispersion.", "check_against_measurements": {"summary": "Against measurements on dense films and bulk glasses of oxides and oxynitrides, this method's mean error, and its root-mean-square error in a change, were: density 1% low and 5% (45 cases); Young's modulus 18% low and 21% (29 cases); index 1% high and 3% (34 cases); dielectric constant κ 3% low and 37% (76 cases); Tauc gap 13% low and 23% (31 cases, and 1 with no value). Over amorphous materials of all sorts, they were 1% high and 2% for 50 bond lengths, and 1% high and 13% for 53 coordination numbers. No formation energy or thermal conductivity was compared.", "properties": {"density": {"bar": "met", "least_change_taken_as_resolved": "12%"}, "Young's modulus": {"bar": "missed, with an error in a change of 21% (23% among films), against a bar of 11% and 64% for predicting no change", "least_change_taken_as_resolved": "26%"}, "refractive index": {"bar": "missed, with an error in a change of 4.1% among films, against a bar of 3.5% and 19% for predicting no change", "least_change_taken_as_resolved": "7%"}, "dielectric constant κ": {"bar": "missed, with an error in a change of 37% (45% among films), against a bar of 15% and 90% for predicting no change", "least_change_taken_as_resolved": "57%"}, "mean bond length": {"bar": "missed, with an error in a change of 2.7% among films, against a bar of 2% and 22% for predicting no change", "least_change_taken_as_resolved": "4%"}, "mean coordination number": {"bar": "missed, with an error in a change of 13% (15% among films), against a bar of 10% and 69% for predicting no change", "least_change_taken_as_resolved": "17%"}}}, "atoms_in_the_cell": {"O": 63, "Sn": 26, "Zn": 11}, "density_g_per_cm3": 6.244, "youngs_modulus_gpa": 121.51, "mean_coordination": 5.541, "mean_bond_length_angstrom": 2.051, "formation_energy_ev_per_atom": -1.701, "bulk_modulus_gpa": 105.248, "shear_modulus_gpa": 46.464, "failures": [], "structure_from_the_learned_potential": {"cubic_cell_side_angstrom": 10.889, "positions_angstrom": {"O": [[9.127, 2.254, 10.567], [2.347, 5.111, 8.802], [3.183, 4.804, 3.205], [4.513, 2.787, 4.892], [8.452, 0.361, 8.197], [1.441, 6.348, 5.006], [8.954, 10.716, 2.946], [5.594, 6.775, 3.85], [1.368, 7.851, 7.252], [10.414, 8.062, 3.473], [9.122, 7.414, 0.722], [9.624, 3.164, 5.29], [6.864, 4.507, 5.292], [4.57, 1.475, 8.215], [7.545, 8.971, 4.862], [7.215, 2.538, 7.761], [2.215, 2.551, 8.706], [5.431, 4.523, 8.62], [1.54, 2.932, 4.971], [9.975, 0.567, 5.746], [7.865, 7.429, 9.275], [1.582, 2.711, 1.996], [0.986, 6.742, 1.278], [9.027, 2.805, 2.36], [2.111, 8.105, 10.062], [6.453, 9.878, 7.15], [6.19, 9.774, 9.893], [6.209, 7.138, 0.574], [4.891, 7.392, 8.969], [1.776, 10.022, 2.116], [7.148, 4.863, 10.647], [0.56, 4.791, 6.952], [10.461, 2.099, 8.136], [8.194, 6.092, 2.952], [3.748, 8.435, 5.426], [2.177, 0.255, 6.726], [0.269, 0.958, 3.414], [6.156, 3.675, 2.331], [0.754, 10.503, 8.917], [3.212, 7.739, 2.978], [10.87, 4.749, 3.063], [9.492, 9.627, 10.169], [6.465, 1.199, 2.895], [4.067, 8.898, 0.992], [3.899, 1.802, 1.868], [5.136, 9.575, 3.55], [1.2, 9.524, 4.86], [9.887, 8.685, 7.052], [3.849, 5.622, 6.22], [9.501, 4.904, 0.891], [6.389, 1.82, 10.295], [9.206, 4.444, 8.853], [3.702, 5.741, 0.344], [6.964, 9.152, 1.787], [6.579, 6.953, 6.443], [10.854, 6.678, 9.441], [0.766, 4.159, 10.596], [2.848, 0.705, 4.097], [0.398, 1.243, 0.308], [3.762, 9.802, 8.223], [7.623, 1.543, 5.122], [3.147, 0.122, 10.486], [9.61, 6.242, 5.383]], "Sn": [[1.837, 5.992, 10.517], [6.303, 0.529, 8.581], [10.023, 0.656, 9.67], [5.349, 5.838, 10.177], [0.201, 8.569, 8.814], [10.638, 3.143, 1.19], [10.113, 6.456, 2.278], [7.079, 10.3, 3.404], [1.128, 0.892, 5.226], [0.064, 7.834, 5.481], [8.897, 1.973, 6.804], [7.659, 3.234, 9.588], [4.084, 8.988, 9.953], [9.32, 1.584, 3.868], [6.293, 2.866, 4.171], [3.067, 2.865, 3.507], [7.604, 6.356, 4.808], [0.191, 4.573, 5.017], [9.056, 6.007, 10.101], [2.21, 0.931, 1.193], [7.731, 8.705, 10.881], [0.583, 3.789, 8.625], [2.703, 0.634, 8.586], [3.509, 6.297, 4.397], [3.078, 9.635, 3.836], [5.312, 7.907, 2.201]], "Zn": [[10.773, 9.914, 3.005], [2.654, 9.201, 6.775], [5.637, 5.156, 6.739], [8.394, 9.777, 6.581], [2.118, 8.295, 1.289], [3.937, 3.371, 8.479], [6.504, 8.084, 8.058], [5.726, 1.998, 1.247], [5.669, 8.66, 5.574], [2.189, 6.041, 7.124], [7.772, 4.495, 1.86]]}}, "structure_relaxed_by_dft": {"cubic_cell_side_angstrom": 10.858, "positions_angstrom": {"O": [[9.097, 2.261, 10.526], [2.375, 5.094, 8.794], [3.208, 4.778, 3.189], [4.507, 2.75, 4.895], [8.414, 0.368, 8.177], [1.441, 6.327, 4.971], [8.925, 10.667, 2.939], [5.581, 6.746, 3.833], [1.369, 7.813, 7.237], [10.378, 8.041, 3.469], [9.107, 7.41, 0.716], [9.602, 3.144, 5.272], [6.868, 4.492, 5.262], [4.552, 1.501, 8.169], [7.537, 8.896, 4.834], [7.185, 2.555, 7.715], [2.177, 2.544, 8.697], [5.423, 4.498, 8.611], [1.538, 2.922, 4.963], [9.939, 0.54, 5.736], [7.849, 7.415, 9.241], [1.587, 2.718, 1.991], [0.983, 6.719, 1.288], [8.979, 2.792, 2.347], [2.108, 8.083, 10.034], [6.432, 9.856, 7.101], [6.174, 9.75, 9.856], [6.193, 7.118, 0.572], [4.867, 7.368, 8.955], [1.767, 9.994, 2.106], [7.131, 4.856, 10.614], [0.584, 4.777, 6.932], [10.43, 2.088, 8.097], [8.162, 6.09, 2.941], [3.724, 8.384, 5.413], [2.174, 0.251, 6.701], [0.264, 0.973, 3.398], [6.118, 3.669, 2.314], [0.754, 10.474, 8.885], [3.198, 7.712, 2.96], [10.827, 4.728, 3.045], [9.46, 9.613, 10.143], [6.459, 1.191, 2.88], [4.067, 8.912, 1.002], [3.899, 1.78, 1.86], [5.117, 9.554, 3.561], [1.195, 9.495, 4.841], [9.859, 8.652, 7.037], [3.846, 5.565, 6.2], [9.473, 4.895, 0.884], [6.369, 1.803, 10.254], [9.187, 4.437, 8.809], [3.694, 5.741, 0.377], [6.935, 9.134, 1.778], [6.549, 6.92, 6.441], [10.83, 6.65, 9.416], [0.764, 4.148, 10.574], [2.84, 0.699, 4.09], [0.389, 1.241, 0.316], [3.78, 9.787, 8.192], [7.589, 1.517, 5.114], [3.13, 0.126, 10.448], [9.585, 6.218, 5.375]], "Sn": [[1.835, 5.97, 10.501], [6.268, 0.531, 8.537], [9.998, 0.663, 9.639], [5.328, 5.816, 10.156], [0.201, 8.542, 8.789], [10.612, 3.154, 1.214], [10.076, 6.447, 2.273], [7.052, 10.259, 3.405], [1.117, 0.891, 5.213], [0.072, 7.809, 5.469], [8.865, 1.964, 6.78], [7.626, 3.23, 9.549], [4.071, 8.974, 9.93], [9.279, 1.571, 3.85], [6.278, 2.86, 4.153], [3.066, 2.846, 3.501], [7.582, 6.368, 4.8], [0.194, 4.558, 5.0], [9.026, 5.993, 10.067], [2.201, 0.93, 1.187], [7.712, 8.689, 10.851], [0.552, 3.787, 8.608], [2.702, 0.646, 8.551], [3.506, 6.274, 4.387], [3.063, 9.598, 3.829], [5.291, 7.882, 2.194]], "Zn": [[10.746, 9.884, 2.986], [2.653, 9.166, 6.77], [5.638, 5.107, 6.724], [8.38, 9.755, 6.55], [2.105, 8.278, 1.275], [3.88, 3.401, 8.459], [6.478, 8.065, 8.036], [5.72, 1.98, 1.227], [5.638, 8.646, 5.575], [2.21, 6.017, 7.114], [7.738, 4.491, 1.858]]}}, "run_times": ["melt and quench on the learned potential PET-MAD-S 1.6 (with VASP's single points, to correct its pressure), 6 runs (100 to 102 atoms): 2,523 to 4,357 s each on 16 vCPUs (AMD EPYC, Intel Xeon).", "r²SCAN+rVV10 relaxation in VASP, 6 runs (100 to 102 atoms): 787 to 3,194 s each on 16 vCPUs (AMD EPYC, Intel Xeon).", "r²SCAN response to a field in VASP, 4 runs (100 to 102 atoms): 1,913 to 3,780 s each on 16 vCPUs (AMD EPYC).", "r²SCAN+rVV10 force constants in VASP, 4 runs (100 to 102 atoms): 1,365 to 2,144 s each on 16 vCPUs (AMD EPYC).", "r²SCAN+rVV10 elastic constants in VASP, 6 runs (100 to 102 atoms): 2,957 to 6,026 s each on 16 vCPUs (AMD EPYC, Intel Xeon).", "HSE06 levels in VASP, 4 runs (100 to 102 atoms): 190 to 420 s each on 16 vCPUs (AMD EPYC, Intel Xeon).", "r²SCAN optical spectrum in VASP, 4 runs (100 to 102 atoms): 1,336 to 2,072 s each on 16 vCPUs (AMD EPYC, Intel Xeon)."]}